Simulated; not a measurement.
{"formula": "Si7C", "space_group": "P-43m", "property": "electronic permittivity and Born charges", "method": {"name": "HSE06 perturbation theory, with the ions held, on the structure from r²SCAN", "program": "dft", "known_error": "In our tests of HSE06 on 19 crystals without moments, the electronic permittivity was typically 2% from the measured one, and at worst 35% too low."}, "notes": ["HSE06, or a U, can also open a gap in a crystal that is really a metal, and an insulator's response then doesn't apply to it.", "The indices and the reflectance, at normal incidence, hold well below the gap and above the vibrations, and the polarisability is by Clausius and Mossotti's relation.", "Tensors have x along a and y in the plane of a and b, and a Born tensor is that of the atom at its site's listed position, with a row for each direction of the field. An element's sites are numbered in the structure's order.", "The structure's stability wasn't tested in HSE06."], "caution": "Some of these results are doubtful; see the notes after them.", "structure": {"cell": {"a": 5.172}, "sites": [["Si", "3c", 0, 0.5, 0.5], ["Si", "4e", 0.2249, 0.2249, 0.2249], ["C", "1a", 0, 0, 0]], "relaxed_in": "r²SCAN", "starting_structure": "an ordered model of a disordered alloy, made by putting other elements into a structure from the Materials Project or the Crystallography Open Database and relaxing it with the learned potential PET-OMat"}, "values": {"electronic_permittivity": 11.7, "refractive_index": 3.42, "principal_refractive_indices": [3.418, 3.418, 3.418], "birefringence": 0.0, "reflectance_below_the_gap": 0.3, "electronic_polarisability_Å3_per_formula_unit": 25.8, "electronic_permittivity_tensor": [[11.7, 0, 0], [0, 11.7, 0], [0, 0, 11.7]], "born_charges_e": [{"site": "Si1", "mean": -0.46, "tensor": [[-0.08, 0, 0], [0, -0.65, 0], [0, 0, -0.65]]}, {"site": "Si2", "mean": 0.88, "tensor": [[0.88, 0.28, 0.28], [0.28, 0.88, 0.28], [0.28, 0.28, 0.88]]}, {"site": "C", "mean": -2.15}]}, "ground_state": {"method": "r²SCAN", "program": "dft", "energy_above_hull_meV_per_atom": 261, "magnetic_order": "none"}, "notes_on_the_results": {"notes": ["The crystal has no gap in r²SCAN, and a separate run found one of 0.21 eV in HSE06.", "Where the gap without exact exchange is narrow or closed, as it is here, HSE06's electronic permittivity can be far off."]}, "run_times": {"this_property": ["HSE06 single point (8 atoms, 54 k-points): 7 s on 16 vCPUs (AMD EPYC).", "HSE06 DFPT permittivity and Born charges with their ground state (8 atoms, 54 k-points, 288-point k-mesh for the field's response in a reduced basis, 3×3×3 k-mesh for the exact exchange in that response): 4.8 min on 16 vCPUs (AMD EPYC).", "Together these used 79 vCPU-minutes."]}}